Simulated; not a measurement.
{"formula": "Cu7Ag", "space_group": "P4/mmm", "property": "phonon-limited electrical resistivity", "method": {"name": "Harmonic phonons and their coupling to the electrons by linear response in r²SCAN, without spin–orbit coupling, and then the Boltzmann equation, whose result our own script scales to the converged plasma energy", "program": "dft", "known_error": "In our tests it gave 0.35 to 1.6 times the measured resistivities of 37 compounds, and typically 0.85 times."}, "notes": ["Cu and Ag are ordered here on sites with like surroundings, over which a real sample may mix them at random. The resistivity is the ordered model's. Scattering by disorder is left out, and can far outweigh the phonons', so the disordered alloy's may be many times higher.", "The mesh of phonons stands for a supercell 11 Å wide. The electrons' smearing of 0.4 eV, with which the phonons were calculated, can hide a weak charge-density wave. For the sums over the Fermi surface, the phonons and their coupling were interpolated onto a much denser mesh.", "The resistivity that is given without an axis is the inverse of the conductivity's mean over directions, the mean free path is a mean too, and the plasma energy a root mean square.", "In our tests on 20 superconductors, λ in r²SCAN was typically 1.5 times the value inferred from experiment."], "caution": "Some of these results are doubtful; see the notes after them.", "values": {"resistivity_300K_microohm_cm": 2.2, "resistivity_by_axis_300K_microohm_cm": {"a": 2.1, "c": 2.3}, "resistivity_rise_300K_percent_per_K": 0.36, "resistivity_77K_microohm_cm": 0.34, "resistivity_of_8nm_wire_along_best_of_three_axes_300K_microohm_cm": 11, "current_weighted_mean_free_path_300K_nm": 35, "drude_lifetime_300K_fs": 30, "electronic_thermal_conductivity_by_wiedemann_franz_300K_W_per_m_K": 340, "plasma_energy_eV": 8.7, "plasma_energy_by_axis_eV": {"a": 8.8, "c": 8.5}, "root_mean_square_fermi_speed_1e6_m_per_s": 1.12, "states_of_both_spins_at_fermi_level_per_eV_per_atom": 0.28, "electron_phonon_coupling_lambda": 0.14, "transport_electron_phonon_coupling": 0.14, "phonon_energy_below_which_half_of_the_transport_coupling_lies_meV": 17, "phonon_energy_below_which_half_of_the_resistivity_at_77K_lies_meV": 15}, "structure": {"cell": {"a": 3.662, "c": 7.274}, "sites": [["Cu", "1a", 0, 0, 0], ["Cu", "1b", 0, 0, 0.5], ["Cu", "1c", 0.5, 0.5, 0], ["Cu", "4i", 0, 0.5, 0.2372], ["Ag", "1d", 0.5, 0.5, 0.5]], "relaxed_in": "r²SCAN", "starting_structure": "a calculated one from the Open Quantum Materials Database"}, "ground_state": {"method": "r²SCAN", "program": "dft", "energy_above_hull_meV_per_atom": 57, "magnetic_order": "none"}, "notes_on_the_results": {"notes": ["In μΩ cm, the resistivity is 1207 times the transport coupling, λ_tr, over the square of the plasma energy in eV, times 0.96 for how fully 300 K excites the phonons, and times 0.97 for the rest: the current favours the states that scatter least, and the bands change within kT of the Fermi level. The rise with temperature and the value at 77 K are by Ziman's formula, which at 77 K lay 10 to 80% above the full Boltzmann equation in our tests.", "The wire is a square one along a, the best of three directions at right angles, whose walls scatter every electron diffusely. Wires in other directions may differ: in our two tests on cubic metals, they gave up to 7% more in NiAl, and about twice as much in ReO₃.", "The mean free path isn't scaled to the converged plasma energy, and its convergence with the mesh for the Fermi surface wasn't checked. With an eighth of the points on the mesh for the Fermi surface, the resistivity comes out 1% lower, and the wire's differs by 1%. The full mesh's density of states is within 3% of the converged one. The phonons' own mesh wasn't refined. At q = (0.5, 0, 0), q = (0.5, 0, 0.5), q = (0.5, 0.5, 0) and q = (0.5, 0.5, 0.5) in the reciprocal axes of the cell that is given, where a distortion would double the primitive cell, the phonons are merely interpolated, so an instability there could be missed.", "The remaining notes are on the crystal's structure and ground state.", "Another structure of this formula, one from OQMD in space group Pmmm, lies 6 meV per atom below the crystal."]}, "run_times": {"this_property": ["r²SCAN single point, 2 runs (8 atoms): 7 s (100 k-points) and 31 s (968 k-points) on 4 vCPUs (Intel Xeon).", "r²SCAN relaxation (8 atoms, 384 k-points, 5 steps): 27 s on 4 vCPUs (Intel Xeon).", "r²SCAN DFPT electron–phonon coupling with its ground state, Boltzmann resistivity and Eliashberg equations (8 atoms, 486 k-points, 18-point q-mesh, 9,216-point fine k- and q-mesh): 28 min on 60 vCPUs (Intel Xeon).", "Together these used 28 vCPU-hours."]}}